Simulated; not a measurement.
{"material": "amorphous Si₂N₂O", "defect": "interstitial O", "method": "These results are calculated by density functional theory, in the hybrid HSE06 unless a key names another functional. The film is modelled by 6 periodic cells, with no surface, which were chosen from 32 for a low energy, a wide gap and few dangling bonds. First the learned potential PET-MAD-S 1.6 quenched 1 from the melt at about 60 K/ps, with springs to keep hot anions from pairing; learned NEP potentials quenched 5 from the melt at about 4 K/ps and a chosen density, with springs against gas molecules, and the learned PET-MAD-S 1.6 annealed those. r²SCAN then aged each by keeping whichever of over 100 local disturbances lowered it, and r²SCAN+rVV10 relaxed it to zero stress. Plain r²SCAN then relaxed its atoms once more. Each site is a random hollow of a cell. The film only relaxes about the defect, and isn't melted or annealed with it. The search can move the defect by a bond or more, and to another place at each charge. Our plane-wave PAW DFT code relaxed each charge at fixed volume and spin, first in r²SCAN (500 eV) from distorted starts and from the neighbouring charges' structures, and then in HSE06 (450 eV) from the best of those, at the k-point (¼, ¼, ¼), with Γ too for the band edges. Spin–orbit coupling and zero-point motion are left out. Charged cells have Kumagai and Oba's correction, and vertical levels that of Gake et al., both in our own code, with the film's dielectric constants from perturbation theory in r²SCAN, at Γ in one to three of its cells.", "known_error": "In our tests, mostly on vacancies, H and main-group guests in oxides and nitrides, a site's thermodynamic level in HSE06 moved by 0.05 eV in VASP at the same structures (root mean square), by 0.2 in a cell four times as large, and by 0.2 with 60% more starts, which moved a mean of six sites by 0.1. Most hardly moved, and a few by 1 eV or more. Those starts moved HSE06's vertical levels by 0.4 eV, and formation energies in both HSE06 and r²SCAN by 0.2, apart from two sites in Si₃N₄. Where we compared them, HSE06's gaps of such cells lay from about 1.5 eV under measured ones (SiO₂ and AlN) to about 1 over (Nb₂O₅), so whether a level near an edge is in a real film's gap isn't settled.", "check_against_measurements": "We found no measured level of an identified defect in an amorphous nitride. In HSE06, eleven vertical levels in amorphous oxides were 0.9 eV from measured absorption, photoemission and detrapping energies (root mean square), which misses our bar of 0.6, though an absorption also has the attraction that these leave out. The error in a change was 1.2 eV, against 2.1 for predicting none. HSE06's thermodynamic levels in two silicate glasses failed against redox potentials in melts: under 80% of pairs were in order, and changes were worse than predicting none. A melt compensates each charge and these cells don't, and the errors follow the defect's charge, by about 1 eV for each unit.", "definitions": "A level is the Fermi level at which two relaxed charges are equal in energy, whatever barrier lies between them. A vertical level keeps the atoms of its first charge, and has no attraction between electron and hole. Each method's edges are its own highest filled and lowest empty levels of the same cell with nothing added. They can be tail states, and they and the film's own traps can lie on the miscoordinated atoms that a fast quench leaves. U is the level at which a charge gains an electron less that at which it loses one. It is given only at sites where every carrier is on or beside the defect, so its mean needn't be the difference of the mean levels. A carrier counts as spread if under about half of it lies in a sphere of 15 atoms' volume. So small a cell can't hold a shallow, hydrogen-like state. A state with no unpaired electron is spin-restricted. Each method has its own state of each charge, which is the lowest that it found, except that one with a spread carrier has to be 0.7 eV lower to count, and one with a carrier trapped elsewhere 0.5 eV. Charges that weren't tried can be lower, as the film itself can trap further carriers. A bond is any contact within 0.45 Å of the covalent radii's sum that no third atom bridges at over 80°. Formation energies have the Fermi level at the method's own valence edge, and exchange atoms with O₂ molecules. They leave out what the glass itself gained, where undoing the defect shows a gain. An atom's spin or share is that in its Voronoi cell.", "charges_tried": ["+1", "0", "−1", "−2"], "site": "3 of 6", "place_angstrom": [2.97, 0.33, 5.62], "the_host_cells_atoms_by_number_of_bonds_in_r2scan": {"N": {"2": 1, "3": 42, "4": 1}, "O": {"2": 22}, "Si": {"4": 44}}, "structure_before_relaxing_made_from_the_r2scan_host": {"lattice_angstrom": [[10.882, 0.043, 0.028], [0.043, 10.531, -0.112], [0.028, -0.112, 10.928]], "positions_angstrom": {"N1": [3.54, 1.75, 7.59], "N2": [4.37, 1.35, 4.31], "N3": [6.91, 5.54, 5.62], "N4": [8.77, 7.48, 9.7], "N5": [7.25, 0.51, 3.97], "N6": [9.35, 7.92, 1.51], "N7": [2.83, 6.59, 3.69], "N8": [6.58, 8.0, 3.61], "N9": [4.87, 3.47, 5.88], "N10": [1.33, 0.74, 10.61], "N11": [2.66, 8.43, 6.0], "N12": [3.5, 10.51, 1.54], "N13": [9.22, 5.3, 0.28], "N14": [0.47, 10.29, 5.78], "N15": [8.69, 10.05, 10.65], "N16": [6.85, 6.48, 1.31], "N17": [10.92, 7.11, 3.71], "N18": [3.89, 5.09, 1.37], "N19": [2.04, 6.16, 10.32], "N20": [1.95, 9.88, 8.11], "N21": [6.34, 1.31, 6.62], "N22": [5.47, 5.63, 9.98], "N23": [1.88, 7.98, 1.6], "N24": [10.77, 5.55, 8.6], "N25": [2.93, 4.0, 3.85], "N26": [4.69, 7.68, 1.34], "N27": [8.09, 1.67, 8.77], "N28": [4.8, 7.43, 5.56], "N29": [6.72, 2.89, 4.08], "N30": [7.58, 9.65, 8.17], "N31": [2.05, 2.85, 5.73], "N32": [10.25, -0.04, 8.55], "N33": [5.35, 5.42, 3.75], "N34": [8.02, 5.11, 8.52], "N35": [9.54, 5.86, 6.01], "N36": [0.86, 2.49, 1.92], "N37": [0.3, 8.65, 10.29], "N38": [3.69, 9.12, 3.49], "N39": [1.55, 3.73, 10.6], "N40": [7.3, 3.44, 10.73], "N41": [10.88, 4.27, 4.09], "N42": [4.73, 9.72, 7.41], "N43": [5.84, 3.13, 8.7], "N44": [8.96, 3.05, 2.29], "O45": [6.29, 0.71, 10.39], "O46": [0.34, 7.77, 7.07], "O47": [1.95, 0.72, 3.89], "O48": [6.03, 8.27, 9.91], "O49": [2.86, 8.91, 10.51], "O50": [10.34, 1.63, 4.09], "O51": [3.95, 7.26, 8.25], "O52": [1.28, 5.48, 6.0], "O53": [9.19, 1.22, 6.46], "O54": [0.64, 2.01, 7.7], "O55": [7.22, 1.41, 1.57], "O56": [8.78, 5.78, 3.1], "O57": [8.95, 8.87, 4.18], "O58": [8.04, 3.49, 6.53], "O59": [10.03, 2.57, 10.71], "O60": [1.28, 5.42, 1.89], "O61": [6.84, 9.31, 5.75], "O62": [6.55, 7.17, 7.9], "O63": [6.74, 9.43, 1.44], "O64": [3.84, 0.51, 9.84], "O65": [0.08, 9.72, 2.98], "O66": [2.2, 4.15, 8.12], "Si67": [9.97, 5.73, 4.25], "Si68": [1.35, 4.88, 9.32], "Si69": [1.69, 7.78, 10.83], "Si70": [1.44, 6.79, 2.74], "Si71": [4.1, 8.18, 6.9], "Si72": [7.39, 8.16, 8.93], "Si73": [6.05, 1.45, 4.75], "Si74": [6.26, 7.97, 1.94], "Si75": [8.14, 5.13, 6.73], "Si76": [8.88, 3.58, 0.58], "Si77": [2.27, 5.05, 0.65], "Si78": [10.57, 2.9, 3.01], "Si79": [2.83, 0.15, 0.1], "Si80": [5.19, 6.1, 0.76], "Si81": [2.08, 2.7, 7.38], "Si82": [3.43, 8.73, 1.81], "Si83": [6.05, 4.27, 4.82], "Si84": [6.04, 6.73, 4.68], "Si85": [7.97, 2.02, 7.12], "Si86": [0.76, 10.09, 9.39], "Si87": [3.78, 5.25, 3.12], "Si88": [1.28, 9.05, 6.69], "Si89": [0.08, 6.16, 6.92], "Si90": [3.43, 7.88, 4.6], "Si91": [3.47, 0.17, 8.29], "Si92": [5.33, 7.04, 9.05], "Si93": [7.73, 2.02, 2.98], "Si94": [10.62, 0.82, 7.11], "Si95": [6.78, 2.12, 9.77], "Si96": [1.5, 4.24, 4.89], "Si97": [6.36, 10.09, 7.05], "Si98": [6.67, 4.49, 9.46], "Si99": [7.17, 0.12, 0.64], "Si100": [3.39, 0.25, 3.37], "Si101": [0.43, 0.3, 4.22], "Si102": [3.54, 2.79, 4.89], "Si103": [10.03, 8.44, 3.06], "Si104": [8.55, 6.32, 1.54], "Si105": [0.7, 2.42, 0.31], "Si106": [5.05, 2.54, 7.3], "Si107": [9.27, 5.8, 9.52], "Si108": [8.68, 0.1, 9.11], "Si109": [9.56, 8.53, 10.86], "Si110": [7.42, 9.37, 4.25], "O111": [2.97, 0.33, 5.62]}}, "gap_in_hse06_ev": 4.23, "gap_in_r2scan_ev": 3.28, "levels": [{"charges": "+1/0", "above_valence_edge_in_hse06_ev": 0.35, "below_conduction_edge_in_hse06_ev": 3.89, "above_valence_edge_in_r2scan_ev": -0.25, "notes_on_hse06": ["Here a carrier lies mainly on the film's atoms beyond the defect's first neighbours at charge +1, in a trap that the film has anyway or that the defect made, or the defect has moved."]}, {"charges": "0/−1", "above_valence_edge_in_hse06_ev": 1.11, "below_conduction_edge_in_hse06_ev": 3.13, "above_valence_edge_in_r2scan_ev": 0.26}, {"charges": "−1/−2", "above_valence_edge_in_hse06_ev": 0.78, "below_conduction_edge_in_hse06_ev": 3.46, "above_valence_edge_in_r2scan_ev": 0.32}, {"charges": "0/−2", "above_valence_edge_in_hse06_ev": 0.94, "below_conduction_edge_in_hse06_ev": 3.29, "above_valence_edge_in_r2scan_ev": 0.29}], "vertical_levels": [{"from_charge": "−1", "to_charge": "−2", "above_valence_edge_in_hse06_ev": 3.69, "below_conduction_edge_in_hse06_ev": 0.54}], "u_by_charge_in_hse06_ev": {"−1": -0.33}, "states_in_hse06": [{"charge": "+1", "unpaired_electrons": 1, "carriers": "some trapped elsewhere in the film", "lowest_of_the_charges_tried_at_fermi_levels": "below 0.35 eV", "formation_energy_in_hse06_ev": 0.11, "formation_energy_in_r2scan_ev": 0.56, "correction_included_in_hse06_ev": 0.35, "bonds_of_the_added_O": "N at 1.53, Si at 1.68, Si at 1.93 Å", "O_atoms_that_moved_over_1.2_angstrom_and_may_have_moved_the_defect": 1, "new_bonds_between_anions": ["N5–O111 at 1.53 Å"], "atoms_with_most_spin": [{"atom": "N36", "spin": 0.84, "from_the_added_atom_angstrom": 6.3, "bonds": "Si at 1.72, Si at 1.72 Å"}], "other_minima": [{"uncorrected_energy_over_this_in_hse06_ev": 0.06, "unpaired_electrons": 1}], "unpaired_electrons_tried_in_either_method": [1, 3], "starts": {"HSE06": 3, "r²SCAN": 24}, "largest_force_ev_per_angstrom": 0.028, "relaxed_positions_of_atoms_that_moved_over_0.15_angstrom": {"N2": [4.18, 1.41, 4.28], "N5": [7.86, 0.4, 3.86], "N9": [4.95, 3.3, 5.78], "O47": [1.84, 0.72, 3.75], "O57": [8.97, 8.57, 4.31], "O61": [6.99, 9.27, 5.8], "Si73": [5.79, 1.6, 4.82], "O111": [6.34, 0.27, 3.95]}}, {"charge": "0", "unpaired_electrons": 0, "carriers": "on or beside the defect", "lowest_of_the_charges_tried_at_fermi_levels": "above 0.35 eV and below 0.94 eV", "formation_energy_in_hse06_ev": 0.46, "formation_energy_in_r2scan_ev": 0.31, "bonds_of_the_added_O": "N at 1.53, Si at 1.68, Si at 1.93 Å", "O_atoms_that_moved_over_1.2_angstrom_and_may_have_moved_the_defect": 1, "new_bonds_between_anions": ["N5–O111 at 1.53 Å"], "other_minima": [{"uncorrected_energy_over_this_in_hse06_ev": 0.06, "unpaired_electrons": 0}], "unpaired_electrons_tried_in_either_method": [0, 2], "starts": {"HSE06": 3, "r²SCAN": 25}, "largest_force_ev_per_angstrom": 0.01, "relaxed_positions_of_atoms_that_moved_over_0.15_angstrom": {"N2": [4.19, 1.42, 4.26], "N5": [7.86, 0.4, 3.87], "N9": [4.95, 3.3, 5.78], "O57": [8.97, 8.56, 4.32], "O61": [6.99, 9.27, 5.81], "O65": [-0.07, 9.72, 3.02], "Si73": [5.79, 1.6, 4.82], "O111": [6.34, 0.26, 3.96]}}, {"charge": "−1", "unpaired_electrons": 1, "carriers": "on or beside the defect", "formation_energy_in_hse06_ev": 1.57, "formation_energy_in_r2scan_ev": 0.56, "correction_included_in_hse06_ev": 0.22, "bonds_of_the_added_O": "Si at 1.60, Si at 1.73 Å", "O_atoms_that_moved_over_1.2_angstrom_and_may_have_moved_the_defect": 1, "atoms_with_most_spin": [{"atom": "N5", "spin": 0.79, "from_the_added_atom_angstrom": 2.2, "bonds": "Si at 1.74, Si at 1.79 Å"}, {"atom": "O111", "spin": 0.13}], "other_minima": [{"uncorrected_energy_over_this_in_hse06_ev": -0.42, "unpaired_electrons": 1, "carriers": "some trapped elsewhere in the film"}], "unpaired_electrons_tried_in_either_method": [1], "starts": {"HSE06": 2, "r²SCAN": 25}, "largest_force_ev_per_angstrom": 0.019, "relaxed_positions_of_atoms_that_moved_over_0.15_angstrom": {"N2": [4.18, 1.47, 4.27], "N5": [8.21, 0.42, 3.78], "N29": [6.75, 2.71, 4.1], "O55": [7.1, 1.43, 1.68], "O57": [8.91, 8.58, 4.28], "O61": [7.11, 9.27, 5.84], "Si73": [5.83, 1.38, 4.72], "Si93": [7.89, 1.95, 3.0], "O111": [6.06, -0.06, 4.07]}}, {"charge": "−2", "unpaired_electrons": 0, "lowest_of_the_charges_tried_at_fermi_levels": "above 0.94 eV", "formation_energy_in_hse06_ev": 2.34, "formation_energy_in_r2scan_ev": 0.88, "correction_included_in_hse06_ev": 0.92, "bonds_of_the_added_O": "Si at 1.72, Si at 1.79, Si at 1.92 Å", "O_atoms_that_moved_over_1.2_angstrom_and_may_have_moved_the_defect": 1, "unpaired_electrons_tried_in_either_method": [0], "starts": {"HSE06": 2, "r²SCAN": 13}, "largest_force_ev_per_angstrom": 0.01, "relaxed_positions_of_atoms_that_moved_over_0.15_angstrom": {"N2": [4.35, 1.46, 4.16], "N5": [7.45, 0.53, 3.95], "N30": [7.45, 9.72, 8.24], "O57": [8.89, 8.83, 4.04], "O61": [7.49, 9.02, 6.0], "Si73": [6.04, 1.2, 4.73], "Si97": [6.37, 9.99, 6.77], "Si110": [7.37, 9.39, 4.39], "O111": [5.69, -0.41, 5.21]}}]}